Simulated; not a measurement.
{"formula": "RbSrUBr6", "space_group": "P-31c", "property": "magnetic ordering temperature, exchange couplings and magnons", "method": {"name": "r²SCAN+U (U = 1 eV on uranium) fit to collinear orders' energies, with a classical Monte Carlo", "program": "The DFT code and UppASD 6.0.2", "known_error": "Our tests had too few crystals with such spins to give its error."}, "notes": ["These values belong to the calculated collinear order, which may well not be the real one, and another order would have others.", "The couplings are from the energies of collinear orders, with the relaxed crystal held. 9 runs were made, in cells of up to 36 atoms. The k-meshes have 9 to 18 points.", "The remaining notes are on the crystal's structure and ground state.", "The ground state's moments on uranium are the spins alone, without the orbital moments that spin–orbit coupling brings. The real moments on uranium, and their order, may be quite different, or they may vanish.", "In our tests on UO₂, CeO₂ and CeF₃, the gap in r²SCAN+U was about 1 to 3 eV too narrow (against the measured gaps in Chen and Kaltsoyannis, J. Phys. Chem. C 126, 11426, 2022; Lukens et al., Chemical Science, 2023; and Itoh et al., Journal of Luminescence, 2009).", "With spin–orbit coupling a gap in r²SCAN+U is usually too narrow, so it needn't be nearer the real one than the gap without.", "r²SCAN+U can choose the wrong magnetic order, or give one to a crystal that really has none."], "caution": "Some of these results are doubtful; see the notes after them.", "values": {"curie_temperature_K": null}, "structure": {"cell": {"a": 7.825, "c": 14.379}, "sites": [["Rb", "2b", 0, 0, 0], ["Sr", "2c", "1/3", "2/3", 0.25], ["U", "2d", "2/3", "1/3", 0.25], ["Br", "12i", 0.0117, 0.3749, 0.6336]], "relaxed_in": "r²SCAN+U (U = 1 eV on uranium)", "starting_structure": "a calculated one from the Alexandria database"}, "ground_state": {"method": "r²SCAN+U", "program": "dft", "energy_above_hull_meV_per_atom": 29, "magnetic_order": "ferromagnetic", "kind_of_order_is_decided_in_this_method": false}, "notes_on_the_results": {"notes": ["Because of the f moments of U, none of the figures below is given as a value.", "They are fitted to E = −Σ J e·e over pairs of unit vectors, so a positive J favours parallel spins. There are 2 couplings, out to 8.5 Å, which take in those of longer bonds. The fit misses the energies by 0.00 meV per spin, where those energies span 0.04 meV per spin. The spins are U 3.0 μB, by the orders' net moments. Spin–orbit coupling is left out, and the functional describes the f moments of U badly, so what follows may be far from the truth.", "No coupling reaches 0.01 meV, so its spins are as good as free, and there are no values.", "The remaining notes are on the crystal's structure and ground state.", "The magnetic order is undecided, since the lowest states are too close to rank with confidence. The spins lie 7.8 Å or more apart and hardly couple, so they would be paramagnetic at all but the lowest temperatures."]}, "run_times": {"this_property": ["r²SCAN+U single point, 2 runs (18 atoms, 18 k-points, spin-polarised): 1.8 to 2.2 min each on 4 vCPUs (Intel Xeon).", "r²SCAN+U single point, 7 runs (36 atoms, spin-polarised): from 32 s (9 k-points) to 1.8 min (12 k-points) on 16 vCPUs, summing to 6.9 min.", "Together these used 2.1 vCPU-hours."]}}